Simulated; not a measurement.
{"material": "amorphous SiO₂/largely crystalline HfO₂ with an oxide layer of 50% In and 50% Th", "family": "dipole layers between amorphous silica and largely crystalline hafnia", "design": {"dopant": "Th", "codopant": "In", "share": 50}, "added_cations_1e14_per_cm2": {"In": 3.63, "Th": 3.63}, "method": "Learned potentials made this structure. NEP89 quenched the two films, and PET-MAD relaxed them, and then, with every mass set to 25 u, melted the middle of the stack at 5000 K, held it at 3200 K for 4.5 ps, cooled it to 1400 K in 9 ps and then to 100 K, and relaxed it. r²SCAN at 500 eV (PAW, Γ point, dipole correction) then relaxed it for up to 12 steps, towards 0.12 eV/Å. Atoms tagged 0 stayed where the potentials put them, and those tagged 2 moved as one body. The undoped stacks' and crystalline oxides' values were calculated beforehand in the DFT code, with the same PAW files. A threshold shift is the vacuum step of a blank, which is the same stack with a layer of HfO₂, less this stack's.", "check_against_measurements": "This method missed its check: for six elements, differences between mean shifts were 0.32 V off, where 0.25 was allowed and predicting no change gives 0.44. That supports a large change's direction, and not its size. The other quantities are unchecked. No measured shift was compared for In. No measured shift was compared for Th.", "limits": "There is no silicon channel, gate metal or fixed charge, and the layer was put at the interface by hand. The potentials have no explicit long-range electrostatics. PET-MAD's energies favour large dipoles more than r²SCAN's do, so it probably exaggerates differences between layers. The slab's free faces can set its gap. The melt's height is fixed by an assumed volume for each oxide, which the added thickness mostly repeats.", "note": "This is one small glass. Its step scatters from glass to glass by 0.6 to 1.2 V, depending on the layer, so only the mean of many is a prediction. A state's shares are as the DFT code divides it among the atoms, and another division would give other shares.", "zero_of_the_shifts": "The blank only adds HfO₂ to HfO₂, which should shift nothing, yet its vacuum step lies 0.26 ± 0.05 V from that of the stack with no layer, for an unknown cause. So the zero of these shifts is unsure by about that much, and those from the blank were mostly more negative than the measured ones. This layer's mean shift is negative from the blank and positive from the stack with no layer, so the calculation doesn't show which way it moves a threshold.", "threshold_shift_of_all_cells_V": {"mean": -0.2, "standard_error": 0.065, "cells": 126, "mean_from_the_stack_with_no_layer": 0.063}, "r2SCAN": {"vacuum_step_hafnia_less_silica_eV": -0.836, "slab_gap_eV": 3.055, "highest_filled_state_shares": {"O": 0.95, "Si": 0.0, "Hf": 0.05, "Th": 0.0, "In": 0.0}, "lowest_empty_state_shares": {"O": 0.52, "Si": 0.04, "Hf": 0.03, "Th": 0.08, "In": 0.33}, "threshold_shift_V": -0.626, "largest_force_left_eV_per_angstrom": 0.108, "dopants": {"In": {"effective_coordination_number": 5.3, "oxygen_bond_angstrom": 2.161, "share_of_its_oxygens_on_Si": 0.52, "share_of_its_oxygens_on_Hf": 0.52}, "Th": {"effective_coordination_number": 5.65, "oxygen_bond_angstrom": 2.339, "share_of_its_oxygens_on_Si": 0.32, "share_of_its_oxygens_on_Hf": 0.63}}, "Si_O_Si_bridges": 40, "oxygens_on_one_Si": 16, "O_O_bonds": 0}, "structure_from_the_learned_potentials": {"cell_angstrom": [10.5, 10.5, 29.0], "elements": "O Si O O O O O O O O O O O Si Si Si O O Si Si O O O O Si Si O Si Si O Si O Si O O O O Si O Si Si O O O Si O O O O O Si O O O O O O O Si O Si O Si O O Si Si Si Si O O O Hf O O Hf Hf O O O O O O O O O O O O Hf O O O Hf O Hf O O O O O O Hf O Hf O O Hf Hf Hf O O Hf O O O Hf Hf O O O O Hf O Hf Hf O Hf O Hf O Hf O O Hf Hf O O O Hf O O O Hf Th Th O O O O In In O Th Th O O In O O O O O In O O", "tags": "0110011100010000110011011111000110010011100000101001011000011110001100111112112222211121222111121121222111221121222211221121212211222112221112121111111111111111111111", "positions_angstrom": [[9.02, 7.674, 5.975], [0.31, 2.164, 14.793], [4.664, 9.983, 10.518], [6.569, 7.898, 8.585], [5.704, 0.952, 7.627], [3.616, 6.255, 15.872], [5.789, 9.344, 12.772], [2.548, 1.909, 9.424], [7.184, 9.766, 6.037], [5.627, 4.313, 5.409], [6.888, 3.154, 7.294], [3.885, 2.91, 11.406], [9.786, 10.264, 5.935], [10.114, 6.482, 6.313], [3.222, 9.884, 6.255], [6.782, 3.162, 5.665], [7.651, 4.945, 14.878], [1.652, 5.942, 13.923], [4.653, 4.762, 6.675], [9.652, 3.538, 5.95], [5.684, 5.915, 10.291], [1.382, 6.679, 10.825], [3.261, 10.345, 7.807], [5.84, 2.688, 9.651], [6.151, 5.551, 11.802], [2.525, 6.41, 9.745], [3.709, 7.511, 10.135], [9.093, 6.176, 11.091], [9.175, 4.836, 8.571], [6.327, 1.685, 5.175], [5.993, 0.391, 6.103], [7.282, 9.7, 10.436], [3.382, 8.997, 10.675], [0.166, 2.249, 5.808], [3.303, 5.57, 6.25], [1.289, 3.283, 11.3], [5.41, 5.811, 7.64], [2.508, 6.942, 6.667], [2.095, 9.772, 10.017], [5.46, 2.65, 11.194], [7.89, 8.622, 9.346], [2.224, 7.022, 8.26], [3.272, 8.268, 6.175], [9.987, 6.098, 7.905], [8.67, 9.215, 6.466], [1.891, 0.118, 5.634], [8.814, 7.554, 10.216], [4.352, 3.371, 7.511], [8.164, 0.435, 14.049], [10.084, 5.055, 5.503], [0.534, 0.724, 6.337], [9.627, 4.891, 10.163], [1.067, 7.062, 5.956], [2.937, 8.847, 12.231], [6.249, 3.859, 11.954], [8.748, 9.251, 8.087], [8.274, 3.358, 5.094], [9.363, 3.619, 7.533], [5.638, 2.512, 8.1], [6.125, 1.286, 11.815], [6.032, 10.147, 11.4], [5.335, 6.21, 13.012], [2.592, 3.244, 10.392], [4.597, 10.316, 5.535], [0.81, 0.624, 7.967], [6.348, 6.304, 8.84], [9.519, 9.98, 14.121], [2.156, 6.756, 15.251], [2.168, 0.381, 8.857], [7.698, 5.417, 8.835], [9.733, 3.122, 13.933], [2.86, 4.763, 9.727], [7.303, 7.387, 18.589], [9.087, 8.493, 18.291], [9.04, 6.057, 17.837], [2.043, 0.704, 23.474], [2.038, 10.212, 19.728], [5.984, 8.968, 18.159], [3.792, 7.102, 23.906], [3.792, 9.909, 23.846], [7.291, 9.911, 23.854], [7.294, 1.853, 23.904], [3.793, 4.66, 23.851], [7.296, 8.698, 20.249], [7.3, 3.531, 20.272], [7.448, 5.975, 19.968], [9.032, 4.706, 21.898], [2.116, 1.1, 18.275], [9.041, 7.428, 22.09], [9.042, 0.706, 23.476], [5.541, 9.954, 21.892], [6.926, 7.106, 16.4], [10.067, 9.038, 12.942], [5.542, 10.261, 19.793], [0.37, 8.756, 20.209], [2.043, 5.954, 23.478], [6.968, 1.905, 15.984], [8.373, 0.412, 17.793], [9.031, 9.955, 21.892], [3.608, 2.321, 16.489], [7.29, 4.662, 23.859], [5.541, 4.706, 21.897], [5.544, 0.705, 23.478], [0.218, 0.586, 14.415], [5.702, 4.78, 19.8], [3.82, 8.874, 20.019], [3.792, 1.85, 23.904], [0.293, 3.291, 22.378], [0.433, 2.312, 18.331], [1.929, 4.86, 19.811], [2.04, 4.702, 21.896], [5.413, 0.928, 18.076], [3.794, 8.54, 22.375], [2.043, 2.176, 22.086], [5.543, 7.427, 22.093], [2.04, 9.951, 21.891], [3.619, 2.527, 14.667], [9.051, 4.718, 19.721], [0.29, 9.91, 23.844], [0.293, 7.102, 23.904], [3.826, 0.938, 20.08], [0.308, 3.505, 20.226], [0.293, 8.539, 22.374], [5.34, 6.424, 18.67], [7.292, 3.296, 22.381], [8.915, 10.091, 19.675], [7.294, 7.104, 23.906], [3.793, 3.291, 22.378], [2.393, 6.488, 18.773], [0.456, 7.506, 18.55], [0.294, 1.851, 23.903], [9.041, 5.956, 23.481], [5.545, 2.178, 22.092], [5.573, 3.558, 18.254], [4.101, 9.333, 13.927], [5.544, 5.955, 23.482], [9.043, 2.179, 22.09], [0.291, 4.66, 23.849], [7.288, 0.788, 20.054], [3.828, 2.294, 18.469], [3.8, 3.855, 20.177], [2.042, 7.425, 22.088], [1.877, 8.945, 18.101], [7.292, 8.545, 22.378], [7.398, 2.766, 14.119], [8.981, 6.578, 15.689], [4.967, 9.038, 15.677], [10.019, 6.161, 12.459], [5.201, 3.703, 14.476], [0.138, 2.316, 16.357], [7.23, 2.197, 18.341], [5.601, 5.738, 15.031], [2.417, 8.257, 14.663], [3.914, 7.899, 17.744], [7.009, 10.119, 16.251], [9.053, 3.274, 18.319], [0.079, 0.76, 19.649], [0.677, 4.409, 12.822], [1.676, 2.909, 14.216], [9.005, 8.919, 15.322], [0.901, 6.802, 16.342], [7.709, 5.894, 11.873], [0.172, 6.01, 19.882], [1.116, 7.755, 12.592], [3.967, 0.748, 13.981], [2.0, 3.63, 18.275]]}, "structure_after_r2SCAN": {"cell_angstrom": [10.5, 10.5, 29.0], "elements": "O Si O O O O O O O O O O O Si Si Si O O Si Si O O O O Si Si O Si Si O Si O Si O O O O Si O Si Si O O O Si O O O O O Si O O O O O O O Si O Si O Si O O Si Si Si Si O O O Hf O O Hf Hf O O O O O O O O O O O O Hf O O O Hf O Hf O O O O O O Hf O Hf O O Hf Hf Hf O O Hf O O O Hf Hf O O O O Hf O Hf Hf O Hf O Hf O Hf O O Hf Hf O O O Hf O O O Hf Th Th O O O O In In O Th Th O O In O O O O O In O O", "tags": "0110011100010000110011011111000110010011100000101001011000011110001100111112112222211121222111121121222111221121222211221121212211222112221112121111111111111111111111", "positions_angstrom": [[9.02, 7.674, 5.975], [0.472, 2.003, 14.585], [4.706, 9.993, 10.482], [6.569, 7.898, 8.585], [5.704, 0.952, 7.627], [3.758, 6.048, 15.717], [5.885, 9.243, 12.682], [2.641, 1.887, 9.37], [7.184, 9.766, 6.037], [5.627, 4.313, 5.409], [6.888, 3.154, 7.294], [3.926, 2.913, 11.387], [9.786, 10.264, 5.935], [10.114, 6.482, 6.313], [3.222, 9.884, 6.255], [6.782, 3.162, 5.665], [7.762, 4.755, 14.714], [1.729, 5.756, 13.822], [4.653, 4.762, 6.675], [9.652, 3.538, 5.95], [5.68, 5.889, 10.274], [1.486, 6.536, 10.836], [3.261, 10.345, 7.807], [5.873, 2.661, 9.641], [6.178, 5.527, 11.771], [2.603, 6.373, 9.712], [3.761, 7.517, 10.052], [9.103, 6.19, 11.092], [9.175, 4.836, 8.571], [6.327, 1.685, 5.175], [5.993, 0.391, 6.103], [7.332, 9.727, 10.395], [3.431, 8.994, 10.613], [0.166, 2.249, 5.808], [3.303, 5.57, 6.25], [1.307, 3.258, 11.123], [5.41, 5.811, 7.64], [2.508, 6.942, 6.667], [2.116, 9.766, 10.007], [5.503, 2.644, 11.18], [7.905, 8.612, 9.336], [2.224, 7.022, 8.26], [3.272, 8.268, 6.175], [9.987, 6.098, 7.905], [8.67, 9.215, 6.466], [1.891, 0.118, 5.634], [8.846, 7.55, 10.186], [4.352, 3.371, 7.511], [8.269, 0.265, 13.775], [10.084, 5.055, 5.503], [0.534, 0.724, 6.337], [9.613, 4.886, 10.168], [1.067, 7.062, 5.956], [3.011, 8.783, 12.161], [6.349, 3.848, 11.872], [8.748, 9.251, 8.087], [8.274, 3.358, 5.094], [9.363, 3.619, 7.533], [5.638, 2.512, 8.1], [6.156, 1.269, 11.798], [6.078, 10.129, 11.361], [5.326, 6.123, 12.985], [2.666, 3.233, 10.314], [4.597, 10.316, 5.535], [0.81, 0.624, 7.967], [6.348, 6.304, 8.84], [9.626, 9.842, 13.854], [2.297, 6.547, 15.129], [2.168, 0.381, 8.857], [7.698, 5.417, 8.835], [9.862, 2.984, 13.794], [2.974, 4.738, 9.644], [7.582, 7.09, 18.404], [9.384, 8.186, 18.047], [9.114, 5.722, 17.599], [2.337, 0.415, 23.247], [2.303, 9.962, 19.524], [6.272, 8.709, 17.979], [4.086, 6.814, 23.678], [4.086, 9.621, 23.619], [7.585, 9.623, 23.627], [7.588, 1.564, 23.677], [4.087, 4.372, 23.624], [7.619, 8.411, 20.027], [7.565, 3.245, 20.031], [7.707, 5.701, 19.811], [9.327, 4.418, 21.671], [2.392, 0.843, 18.069], [9.335, 7.14, 21.863], [9.336, 0.418, 23.249], [5.835, 9.666, 21.665], [7.15, 7.008, 16.14], [10.181, 8.973, 12.627], [5.825, 10.014, 19.594], [0.654, 8.491, 19.996], [2.337, 5.666, 23.251], [7.209, 1.675, 15.83], [8.628, 0.112, 17.574], [9.326, 9.667, 21.665], [3.816, 2.077, 16.282], [7.584, 4.374, 23.632], [5.836, 4.418, 21.67], [5.838, 0.417, 23.251], [0.323, 0.438, 14.186], [5.975, 4.499, 19.576], [4.118, 8.598, 19.819], [4.086, 1.562, 23.677], [0.587, 3.003, 22.151], [0.718, 2.051, 18.128], [2.2, 4.59, 19.591], [2.334, 4.414, 21.669], [5.676, 0.652, 17.852], [4.088, 8.252, 22.148], [2.337, 1.888, 21.859], [5.837, 7.139, 21.866], [2.334, 9.663, 21.664], [3.74, 2.356, 14.479], [9.301, 4.442, 19.486], [0.584, 9.622, 23.617], [0.587, 6.814, 23.677], [4.107, 0.676, 19.868], [0.59, 3.232, 19.996], [0.587, 8.251, 22.147], [5.656, 6.123, 18.398], [7.587, 3.008, 22.154], [9.194, 9.808, 19.442], [7.588, 6.816, 23.679], [4.087, 3.003, 22.151], [2.685, 6.239, 18.604], [0.749, 7.267, 18.339], [0.588, 1.563, 23.676], [9.335, 5.668, 23.254], [5.839, 1.89, 21.865], [5.845, 3.29, 18.019], [4.213, 9.163, 13.836], [5.838, 5.667, 23.255], [9.337, 1.891, 21.863], [0.585, 4.372, 23.622], [7.575, 0.511, 19.842], [4.102, 2.031, 18.255], [4.08, 3.572, 19.944], [2.336, 7.137, 21.861], [2.17, 8.702, 17.901], [7.586, 8.257, 22.151], [7.535, 2.562, 13.966], [9.163, 6.376, 15.465], [5.084, 8.861, 15.566], [10.041, 6.113, 12.453], [5.34, 3.504, 14.323], [0.408, 2.116, 16.156], [7.509, 1.924, 18.107], [5.754, 5.52, 14.938], [2.508, 8.052, 14.527], [4.191, 7.647, 17.608], [7.187, 9.85, 16.077], [9.33, 2.976, 18.113], [0.357, 0.482, 19.432], [0.721, 4.322, 12.682], [1.815, 2.751, 13.982], [9.182, 8.738, 15.035], [1.067, 6.585, 16.236], [7.704, 5.98, 11.862], [0.419, 5.722, 19.589], [1.23, 7.662, 12.555], [4.074, 0.57, 13.819], [2.272, 3.383, 18.047]]}, "run_times": ["melt and quench of 2 cells with the learned potential PET-MAD, 64 runs (166 atoms): 2,127 to 7,478 s each on 4 vCPUs (AMD EPYC, Intel Xeon).", "r²SCAN relaxation, 128 runs (166 atoms): 109 to 1,569 s each on 16 vCPUs (AMD EPYC, Intel Xeon).", "HSE06 single point, 4 runs (166 atoms): 486 to 1,029 s each on 16 vCPUs (AMD EPYC, Intel Xeon)."]}